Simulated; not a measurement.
{"formula": "La4Mg7Ge6", "space_group": "C2/m", "property": "pair of antisites", "of": {"defect": "La and Mg on each other's sites", "charge": 0}, "method": {"name": "r²SCAN supercell, relaxed in a fixed cell", "program": "dft", "known_error": "It wasn't checked against measurement; in our tests larger cells changed it by up to 0.52 eV, and may change it by more where the two atoms aren't neighbours or leave their sites."}, "notes": ["Two nearby atoms of unlike elements, from among Ge, La and Mg, were exchanged in a ferromagnetic supercell of 51 atoms that repeats every 10.8 Å, and all atoms were relaxed in the fixed cell.", "An element's sites are numbered in the order in which the structure lists them."], "caution": "The crystal's structure or ground state is in some doubt; see the notes after the results.", "structure": {"cell": {"a": 16.903, "b": 4.467, "c": 12.682, "beta": 122.14}, "sites": [["La", "4i", 0.1304, 0, 0.3408], ["La", "4i", 0.2334, 0, 0.1101], ["Mg", "2a", 0, 0, 0], ["Mg", "4i", 0.1877, 0, 0.6559], ["Mg", "4i", 0.4412, 0, 0.1063], ["Mg", "4i", 0.4615, 0, 0.3627], ["Ge", "4i", 0.1043, 0, 0.8074], ["Ge", "4i", 0.352, 0, 0.4713], ["Ge", "4i", 0.3798, 0, 0.8504]], "relaxed_in": "r²SCAN", "starting_structure": "a measured one from the Crystallography Open Database"}, "values": {"energy_to_exchange_two_nearby_atoms_eV": 2.06}, "ground_state": {"method": "r²SCAN", "program": "dft", "energy_above_hull_meV_per_atom": 0, "magnetic_order": "ferromagnetic", "kind_of_order_is_decided_in_this_method": false}, "notes_on_the_results": {"notes": ["The cheapest pair that stays exchanged is La2–Mg4 (3.46 Å), whose exchange takes 2.06 eV.", "The mean distance to the atoms that were nearest to each site goes from 3.30 to 3.28 Å with Mg on La2's site (3 Mg, 1 La and 5 Ge, which end at 2.98 to 3.61 Å) and from 2.86 to 3.01 Å with La on Mg4's site (1 Mg and 4 Ge, which end at 2.93 to 3.21 Å). Those atoms are each site's nearest before the swap, and needn't be so afterwards.", "It changes the crystal's net moment by −1.80 μB.", "A learned potential (PET-OMat) gave DFT its first guesses, and found no other low minimum by pushing the atoms around this pair, leaving aside any in which it goes back. Also relaxed: La2–Mg1 (3.41 Å), 0.02 eV higher; La2–Mg2 (3.37 Å), 0.07 eV higher; Ge3–Mg2 (2.85 Å), 0.38 eV higher; Ge3–Mg1 (2.93 Å), 0.40 eV higher; Ge3–Mg3 (2.77 Å), 0.41 eV higher; La2–Mg3 (3.54 Å), 0.45 eV higher; La2–Mg3 (3.55 Å), 0.48 eV higher; Ge1–Mg3 (2.77 Å), 0.55 eV higher; Ge2–Mg2 (2.62 Å), 0.65 eV higher; La1–Mg4 (3.75 Å), 0.69 eV higher; La1–Mg1 (3.66 Å), 0.70 eV higher; Ge1–Mg1 (3.70 Å), 0.71 eV higher; and 8 more. Part of that comparison is only on the relaxation's coarser k-points. Ge2–La1 (3.19 Å), Ge1–La2 (3.25 Å), Ge2–La1 (3.16 Å) and Ge3–La1 (3.23 Å) don't count, since on relaxing one of the two atoms goes back to its own site. Further pairs were relaxed only with that potential, which puts La1–Mg2 (3.58 Å), La1–Mg3 (3.73 Å), Ge2–Mg4 (2.84 Å) and 11 more higher, though it can misrank them.", "The remaining notes are on the crystal's structure and ground state.", "The magnetic order is undecided, since a rougher run with opposed spins, which are slight within the atomic spheres, ended near or below parallel spins and wasn't followed up. DFT often gives a metal weak moments that the real one lacks, so this one's may not be real."]}, "run_times": {"this_property": ["The learned potential PET-OMat, relaxations of a supercell with an antisite pair, 2 runs (51 atoms): 51 s (33 defect positions) and 59 s (6 defect positions) on 16 vCPUs.", "r²SCAN relaxation in a fixed cell, 42 runs (51 atoms, 18 k-points, spin-polarised): from 1.9 min (5 steps) to 42 min (21 steps) on 16 vCPUs, summing to 6.5 h.", "r²SCAN single point, 6 runs: from 29 s (17 atoms, 54 k-points, spin-polarised) to 30 min (51 atoms, 120 k-points, spin-polarised) on 16 vCPUs (Intel Xeon), summing to 61 min.", "Together these used 121 vCPU-hours.", "Its runs, timed or not, include those on the perfect crystal."]}}